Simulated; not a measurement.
{"reaction": "MoCl4(PMe3)2 + SiH4 → MoHCl3(PMe3)2 + SiH3Cl", "what": "Exchange of Cl in tetrachlorobis(trimethylphosphine)molybdenum with SiH4, giving the hydride and SiH3–Cl, in the gas", "ligands": {"PMe3": "trimethylphosphine"}, "about": "Each species is calculated as one uncharged molecule in vacuum, in its lowest form found, whatever its form in a real solid, liquid or vapour. Molecules are chosen to fill series, and some have never been made.", "series": ["Exchange of Cl in MoCl4Z2 (Z neutral) with SiH4, giving the hydride and SiH3–Cl, in the gas", "Exchange of Cl in MoCl4(PMe3)2 with a co-reactant, in the gas"], "method": {"program": "The DFT code, in Gaussian basis sets, with all electrons and scalar relativity (X2C).", "structures": "Shapes, conformers and spins were searched with the learned potential OrbMol-v2. The lowest few of each spin were then relaxed in PBE0-D3(BJ), which also gave the harmonic vibrations. That used x2c-TZVPPall on C and H, and the energies' basis on other atoms.", "energies": "Single points on those structures, each with a search for lower electronic states, in x2c-TZVPPall (quadruple zeta from K on) with added diffuse functions, and with no counterpoise correction. Open shells are unrestricted, and so is a singlet where that lowers it. Each species has the spin that is lowest in ωB97M-V, which is the main method. ωB97M(2) is a double hybrid. Its second-order term can fail badly for a partly filled d shell, above all in the first row.", "thermal_terms": "An ideal gas at 1 bar, of rigid rotors with PBE0-D3(BJ)'s unscaled harmonic vibrations. The entropy of modes under about 100 cm⁻¹ is damped by Grimme's formula. Only one conformer counts, so entropies and free energies of floppy molecules are rough. All the methods share these terms, and the spin–orbit shift.", "charges_and_bond_orders": "Intrinsic charges and spin populations come from the DFT code's own form of intrinsic atomic orbitals, and bond orders are Wiberg–Mayer indices in similar orbitals.", "spin_orbit_coupling": "Its shift is that of self-consistent two-component PBE0, in a triple-zeta basis with spin–orbit core potentials on heavy atoms. A light degenerate radical has its first-order lowering instead, and a free F, Cl or Br atom has its hydride's shift plus that lowering (an atom's from the DFT code's built-in PBE atom)."}, "check_against_measurements": "This reaction counts as unchecked, as the check had too few cases like it. On 30 measured exchange enthalpies (nearly all the mean, per ligand, of replacing all of a centre's halides, methyls or hydrides with HF or water), ωB97M-V is off by a mean of 5 kJ/mol (11%), and passes the marks that were set beforehand.", "check_of_the_search": "Of 139 random reactions that were searched again, with 2.5 times the effort and other random starts, 0 of 263 species and 2 of 32 saddles came out over 4 kJ/mol lower. The largest fall in a barrier was 41 kJ/mol (13%). The reaction enthalpies moved by a mean of 0.1 kJ/mol (0.04%). That leaves out 1 whose repeat hadn't ended.", "products_less_reactants": {"enthalpy_at_298_K_kJ_per_mol": {"ωB97M-V": 9.0, "PBE0-D3(BJ)": 9.0, "r²SCAN-D4": 16.3, "ωB97M(2)": 15.2}, "agreement": "The 4 values agree on its sign. They span 7 kJ/mol, or 82% of ωB97M-V's.", "its_parts_kJ_per_mol": {"ωB97M-V electronic energy": 8.4, "spin–orbit shift": 0.3, "PBE0-D3(BJ) zero-point energy": 4.1, "heating to 298 K": -3.9}, "PBE0-D3(BJ)_entropy_at_298_K_J_per_mol_K": 9, "ωB97M-V_Gibbs_energy_at_1_bar_kJ_per_mol": {"298 K": 6, "500 K": 4, "700 K": 1}, "D3(BJ)_dispersion's_part_of_PBE0's_value_kJ_per_mol": 5.1}, "barrier": {"path": "One step, in the reactant's spin, in which one molecule of silane passes a hydrogen to the centre and takes the ligand, through a four-membered ring. No other mechanism was searched, and one may be faster. Oxidative addition followed by reductive elimination, a common path on a centre with d electrons to spare, wasn't searched.", "search": "It's the lowest found in 32 tries with the learned potential OrbMol-v2, refined in PBE0-D3(BJ). It was followed downhill to both sides in PBE0-D3(BJ) too.", "check_against_measurements": "This kind of step is unchecked, as the check had no such case. A check on 9 measured activation energies (of β-hydride elimination from alkyls of B, Al and Ga, and of the decay of SiH4, Si2H6 and GeH4) missed its marks, as only 5 gave a saddle in PBE0. With ωB97M-V added for such saddles, 9 of the same cases give one, and ωB97M-V is off by a mean of 10 kJ/mol (6.3%), and most on Si2H6, whose saddle lies under its products. Its changes between like molecules are 83% off, and too few are clear for a verdict.", "from_the_separate_reactants_to_the_saddle_without_tunnelling": {"enthalpy_at_298_K_kJ_per_mol": {"ωB97M-V": 137.6, "PBE0-D3(BJ)": 129.0, "r²SCAN-D4": 139.3, "ωB97M(2)": 145.2}, "agreement": "The 4 values agree on its sign. They span 16 kJ/mol, or 12% of ωB97M-V's.", "its_parts_kJ_per_mol": {"ωB97M-V electronic energy": 130.6, "spin–orbit shift": -0.1, "PBE0-D3(BJ) zero-point energy": 12.9, "heating to 298 K": -5.8}, "PBE0-D3(BJ)_entropy_at_298_K_J_per_mol_K": -178, "ωB97M-V_Gibbs_energy_at_1_bar_kJ_per_mol": {"298 K": 191, "500 K": 227, "700 K": 262}, "D3(BJ)_dispersion's_part_of_PBE0's_value_kJ_per_mol": -31.2}, "saddle_in_PBE0-D3(BJ)": {"imaginary_wavenumber_cm⁻¹": 142, "breaking": [{"bond": "Si–H", "length_Å": 1.574, "order": 0.6}, {"bond": "Mo–Cl", "length_Å": 3.245, "order": 0.16}], "forming": [{"bond": "Mo–H", "length_Å": 1.855, "order": 0.29}, {"bond": "Cl–Si", "length_Å": 2.735, "order": 0.18}], "moving_hydrogen's_intrinsic_charge_e": -0.17, "centre's_intrinsic_charge_e": 0.94, "atoms_Å": "Mo 0.000 0.000 0.000; Cl -0.447 2.221 0.707; Cl -1.914 -0.595 1.191; Cl 2.197 -2.214 0.896; Cl 0.080 0.501 -2.248; C -1.993 -2.294 -1.951; P -0.457 -2.346 -0.977; C 0.769 -2.976 -2.156; C -0.753 -3.716 0.170; H -2.205 -3.277 -2.374; H -1.894 -1.566 -2.755; H -2.816 -1.994 -1.303; H 0.419 -3.911 -2.596; H 1.705 -3.140 -1.624; H 0.920 -2.238 -2.943; H -1.058 -4.601 -0.391; H -1.544 -3.433 0.864; H 0.162 -3.915 0.723; C 3.265 1.091 1.428; P 2.361 0.950 -0.131; C 3.456 0.039 -1.252; C 2.400 2.633 -0.801; H 4.219 1.589 1.249; H 3.435 0.094 1.830; H 2.676 1.682 2.129; H 3.017 0.040 -2.249; H 4.429 0.534 -1.282; H 3.561 -0.983 -0.894; H 1.882 2.658 -1.758; H 1.896 3.311 -0.116; H 3.441 2.934 -0.935; Si 0.730 -1.027 2.876; H 0.823 -0.029 1.662; H -0.126 -0.127 3.698; H 2.075 -1.012 3.485; H 0.057 -2.328 2.779"}}, "rates": {"method": "Transition-state theory for this one path, with no tunnelling or recrossing, for a free precursor molecule in 100 Pa of the co-reactant. It's capped where the step or its reverse would outrun the collisions of hard spheres 5 Å across. Oxidative addition followed by reductive elimination, a common path on a centre with d electrons to spare, wasn't searched. It's the forward rate alone, in the high-pressure limit, so a small molecule at a reactor's pressure can be far slower, and a surface far faster. The rates aren't checked against measurements, and an error of 10 kJ/mol changes one 8-fold at 300 °C. The methods share their entropies, whose error can be tenfold too, and isn't in the spread.", "200 °C": {"log10_of_the_rate_per_s": {"ωB97M-V": -14.5, "PBE0-D3(BJ)": -13.5, "r²SCAN-D4": -14.7, "ωB97M(2)": -15.3}, "spread_across_methods_in_powers_of_ten": 1.8, "in_ωB97M-V": {"set_by": "the saddle", "ΔH_kJ_per_mol": 138, "log10_of_the_prefactor_of_exp(−ΔH/RT)_per_s": 0.7}}, "300 °C": {"log10_of_the_rate_per_s": {"ωB97M-V": -11.8, "PBE0-D3(BJ)": -11.0, "r²SCAN-D4": -11.9, "ωB97M(2)": -12.4}, "spread_across_methods_in_powers_of_ten": 1.5, "in_ωB97M-V": {"set_by": "the saddle", "ΔH_kJ_per_mol": 138, "log10_of_the_prefactor_of_exp(−ΔH/RT)_per_s": 0.8}}, "400 °C": {"log10_of_the_rate_per_s": {"ωB97M-V": -9.8, "PBE0-D3(BJ)": -9.1, "r²SCAN-D4": -9.9, "ωB97M(2)": -10.4}, "spread_across_methods_in_powers_of_ten": 1.3, "in_ωB97M-V": {"set_by": "the saddle", "ΔH_kJ_per_mol": 139, "log10_of_the_prefactor_of_exp(−ΔH/RT)_per_s": 0.9}}}, "species": [{"species": "MoCl4(PMe3)2", "name": "tetrachlorobis(trimethylphosphine)molybdenum", "formula": "C6H18Cl4MoP2", "spin": "triplet", "⟨S²⟩_in_ωB97M-V": 2.013, "spins_tried": ["singlet", "triplet"], "electronic_energies_of_other_low_spins_over_this_one_kJ_per_mol": {"broken-symmetry singlet (a mixture of spins, with ⟨S²⟩ = 1.00 in ωB97M-V)": {"ωB97M-V": 39.9, "PBE0-D3(BJ)": 40.0, "r²SCAN-D4": 45.9, "ωB97M(2)": 38.6}}, "starts_relaxed": {"by the learned potential": 66, "by DFT, until clearly higher": 5}, "in_PBE0-D3(BJ)": {"bonds_to_the_centre": [{"ligand": "Cl", "count": 2, "distances_Å": {"Mo–Cl": 2.336}, "bond_order": 0.78, "relaxed_force_constant_N_per_m": 168, "ligand's_intrinsic_charge_e": -0.42}, {"ligand": "Cl", "count": 2, "distances_Å": {"Mo–Cl": 2.349}, "bond_order": 0.75, "relaxed_force_constant_N_per_m": 159, "ligand's_intrinsic_charge_e": -0.43}, {"ligand": "PMe3", "count": 2, "distances_Å": {"Mo–P": 2.542}, "bond_order": 0.48, "relaxed_force_constant_N_per_m": 119, "ligand's_intrinsic_charge_e": 0.36}], "angles_degrees": {"Cl–Mo–Cl": [90, 179], "Cl–Mo–P": [87, 90, 91, 92], "P–Mo–P": [176]}, "centre's_charge_e": {"intrinsic": 0.98, "Bader": 1.78}, "centre's_intrinsic_spin_population": 1.82, "dipole_moment_D": 0.33, "highest_filled_level_eV": -6.43, "orbital_gap_eV": 2.91, "zero_point_energy_kJ_per_mol": 616.1, "entropy_at_298_K_J_per_mol_K": 678, "strongest_harmonic_infrared_bands_[cm⁻¹,km/mol]": [[349, 174], [352, 109], [971, 400], [1311, 72], [3058, 55]], "atoms_Å": "Mo 0.000 0.000 0.000; Cl 1.780 0.492 -1.429; Cl -0.975 -1.331 -1.672; Cl -1.759 -0.525 1.462; Cl 0.952 1.366 1.639; C 0.223 -3.560 0.802; P 1.193 -2.036 0.946; C 2.784 -2.433 0.174; C 1.556 -1.903 2.716; H 0.037 -3.767 -0.252; H -0.738 -3.411 1.295; H 0.749 -4.400 1.259; H 3.227 -3.322 0.628; H 2.630 -2.600 -0.892; H 3.457 -1.584 0.288; H 2.228 -1.062 2.880; H 0.626 -1.703 3.249; H 2.009 -2.823 3.091; C -3.131 1.620 -0.974; P -1.345 1.930 -0.964; C -0.946 2.295 -2.694; C -1.160 3.515 -0.104; H -3.666 2.450 -1.439; H -3.475 1.481 0.050; H -3.322 0.700 -1.526; H -1.080 1.386 -3.282; H 0.100 2.593 -2.764; H -1.588 3.087 -3.083; H -1.456 3.391 0.937; H -1.770 4.288 -0.574; H -0.110 3.809 -0.122"}}, {"species": "SiH4", "name": "silane", "formula": "H4Si", "smiles": "[SiH4]", "spin": "singlet"}, {"species": "MoHCl3(PMe3)2", "name": "trichlorohydridobis(trimethylphosphine)molybdenum", "formula": "C6H19Cl3MoP2", "spin": "triplet", "⟨S²⟩_in_ωB97M-V": 2.015, "spins_tried": ["singlet", "triplet"], "electronic_energies_of_other_low_spins_over_this_one_kJ_per_mol": {"broken-symmetry singlet (a mixture of spins, with ⟨S²⟩ = 0.78 in ωB97M-V)": {"ωB97M-V": 23.6, "PBE0-D3(BJ)": 25.4, "r²SCAN-D4": 27.7, "ωB97M(2)": 18.9}}, "starts_relaxed": {"by the learned potential": 66, "by DFT, until clearly higher": 3}, "in_PBE0-D3(BJ)": {"bonds_to_the_centre": [{"ligand": "H", "count": 1, "distances_Å": {"Mo–H": 1.676}, "bond_order": 0.76, "relaxed_force_constant_N_per_m": 213, "ligand's_intrinsic_charge_e": -0.16}, {"ligand": "Cl", "count": 2, "distances_Å": {"Mo–Cl": 2.364}, "bond_order": 0.7, "relaxed_force_constant_N_per_m": 158, "ligand's_intrinsic_charge_e": -0.46}, {"ligand": "Cl", "count": 1, "distances_Å": {"Mo–Cl": 2.387}, "bond_order": 0.61, "relaxed_force_constant_N_per_m": 151, "ligand's_intrinsic_charge_e": -0.51}, {"ligand": "PMe3", "count": 1, "distances_Å": {"Mo–P": 2.49}, "bond_order": 0.56, "relaxed_force_constant_N_per_m": 125, "ligand's_intrinsic_charge_e": 0.37}, {"ligand": "PMe3", "count": 1, "distances_Å": {"Mo–P": 2.433}, "bond_order": 0.69, "relaxed_force_constant_N_per_m": 126, "ligand's_intrinsic_charge_e": 0.45}], "angles_degrees": {"Cl–Mo–Cl": [89, 98, 137], "Cl–Mo–H": [89, 121, 123], "Cl–Mo–P": [81, 82, 83, 140, 166], "H–Mo–P": [66, 68], "P–Mo–P": [113]}, "centre's_charge_e": {"intrinsic": 0.77, "Bader": 1.54}, "centre's_intrinsic_spin_population": 1.86, "dipole_moment_D": 8.08, "highest_filled_level_eV": -5.76, "orbital_gap_eV": 3.47, "zero_point_energy_kJ_per_mol": 633.0, "entropy_at_298_K_J_per_mol_K": 641, "strongest_harmonic_infrared_bands_[cm⁻¹,km/mol]": [[301, 66], [355, 72], [966, 324], [980, 78], [1305, 84]], "atoms_Å": "Mo 0.000 0.000 0.000; H -0.075 1.113 -1.251; Cl 0.529 0.669 2.205; Cl -1.806 -1.466 0.535; Cl 0.778 -1.597 -1.546; C 3.563 0.054 0.283; P 2.221 1.028 -0.457; C 2.494 2.704 0.191; C 2.698 1.174 -2.201; H 3.405 0.000 1.361; H 3.527 -0.955 -0.128; H 4.536 0.502 0.074; H 2.275 2.711 1.258; H 3.525 3.018 0.022; H 1.823 3.401 -0.311; H 3.721 1.541 -2.293; H 2.606 0.196 -2.671; H 2.017 1.863 -2.702; C -1.229 3.370 0.193; P -1.779 1.641 0.253; C -2.767 1.566 1.770; C -2.992 1.495 -1.084; H -0.734 3.563 -0.759; H -2.075 4.049 0.306; H -0.519 3.540 1.003; H -3.562 2.312 1.740; H -2.115 1.747 2.623; H -3.188 0.566 1.860; H -2.496 1.637 -2.044; H -3.788 2.232 -0.967; H -3.410 0.489 -1.054"}}, {"species": "SiH3Cl", "name": "chlorosilane", "formula": "H3ClSi", "spin": "singlet", "starts_relaxed": {"by the learned potential": 16, "by DFT, until clearly higher": 3}, "in_PBE0-D3(BJ)": {"bonds_to_the_centre": [{"ligand": "H", "count": 3, "distances_Å": {"Si–H": 1.48}, "bond_order": 0.94, "relaxed_force_constant_N_per_m": 290, "ligand's_intrinsic_charge_e": -0.12}, {"ligand": "Cl", "count": 1, "distances_Å": {"Si–Cl": 2.055}, "bond_order": 0.91, "relaxed_force_constant_N_per_m": 284, "ligand's_intrinsic_charge_e": -0.34}], "angles_degrees": {"Cl–Si–H": [108], "H–Si–H": [110]}, "centre's_charge_e": {"intrinsic": 0.7, "Bader": 2.76}, "dipole_moment_D": 1.29, "highest_filled_level_eV": -9.04, "orbital_gap_eV": 8.58, "zero_point_energy_kJ_per_mol": 68.4, "entropy_at_298_K_J_per_mol_K": 251, "strongest_harmonic_infrared_bands_[cm⁻¹,km/mol]": [[548, 68], [654, 44], [940, 341], [2242, 52], [2255, 182]], "atoms_Å": "Si 0.000 0.000 0.000; H 1.077 -0.801 -0.624; H 0.398 1.422 0.091; H -0.330 -0.532 1.341; Cl -1.676 -0.131 -1.182"}}], "run_times": ["search over shapes, conformers and spins, with the learned potential OrbMol-v2, 4 runs (5 to 31 atoms): 10 to 731 s each on 4 vCPUs (AMD EPYC).", "PBE0-D3(BJ) relaxations and vibrations, in the DFT code, 2 runs (31 atoms): 1,524 to 3,171 s each on 16 vCPUs (AMD EPYC).", "single points in four functionals, with PBE0's charges and bond orders, in the DFT code, 5 runs (31 to 36 atoms): 266 to 457 s each on 16 vCPUs (AMD EPYC).", "PBE0-D3(BJ) relaxations and vibrations, in the DFT code, 2 runs (5 atoms): 10 to 22 s each on 4 vCPUs (AMD EPYC).", "single points in four functionals, with PBE0's charges and bond orders, in the DFT code, 2 runs (5 atoms): 12 s each on 4 vCPUs (AMD EPYC).", "PBE0 single points without and with spin–orbit coupling, in the DFT code, 3 runs (31 to 36 atoms): 162 to 271 s each on 16 vCPUs (AMD EPYC).", "PBE0 single points without and with spin–orbit coupling, in the DFT code, 2 runs (5 atoms): 2 to 4 s each on 4 vCPUs (AMD EPYC).", "search for the saddle point, with the learned potential OrbMol-v2 (36 atoms): 921 s on 4 vCPUs (AMD EPYC).", "PBE0-D3(BJ) saddle search and vibrations, in the DFT code (36 atoms): 5,257 s on 16 vCPUs (AMD EPYC).", "ωB97M-V saddle search, relaxations and vibrations, in the DFT code (36 atoms): 1,917 s on 32 vCPUs (AMD EPYC)."]}